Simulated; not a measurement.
{"title": "SiH₂(g) + H* → SiH₃*, at a surface N atom on H-covered GaN(000-1)", "sort": "insertion in a surface bond", "process": "epitaxy on GaN from the vapour, or its doping, pretreatment or contamination", "equation": "SiH₂(g) + H* → SiH₃*", "surface": "H-covered GaN(000-1): the face that ends in N. Three top atoms in four bear H. The site is a surface N atom. In the equation, * marks a group on the surface.", "molecules": ["silylene"], "series": [{"series": "insertion in a surface bond, as the crystal changes (reaction: SiH₂(g) + H* → SiH₃*; face: (000-1); cover of the other sites: H)", "what_changes": "the crystal", "here": "GaN, at a surface N atom, with one top atom in four uncovered"}, {"series": "insertion in a surface bond, as the reaction changes (crystal: GaN; face: (000-1); cover of the other sites: H; at a surface N atom, with one top atom in four uncovered)", "what_changes": "the reaction", "here": "SiH₂(g) + H* → SiH₃*"}, {"series": "insertion in a surface bond, as the face changes (reaction: SiH₂(g) + H* → SiH₃*; crystal: GaN; cover of the other sites: H)", "what_changes": "the face", "here": "(000-1), at a surface N atom, with one top atom in four uncovered"}], "method": {"slab": "The slab has 8 atomic layers, and was built at the bulk's r²SCAN+rVV10 lattice constants. Its lowest two layers are held, as is the underside's ending of H on three dangling bonds in four and NH₃ on the fourth. The top's reconstruction and cover were chosen, and weren't tested against others. For this record DFT relaxed all but the 45 held atoms of the slab's 126 (Ga₄₈N₅₁H₂₇), in a periodic cell of 11.01 by 11.01 Å at 120° (1.05 nm²) that is 27.5 Å high.", "dft": "Plane-wave PAW DFT in our DFT code, with a cutoff of 510 eV (around which the plane waves fade out), a 2×2 mesh of k-points shifted from Γ by 0.5 and 0.5 of a step, Gaussian smearing of 0.02 eV and a dipole correction. Each gas is one molecule in a box, at the same cutoff. Structures were converged on r²SCAN+rVV10's own forces, to 0.03 eV/Å unless a doubt says otherwise, by our optimiser, in which a learned potential only chooses the next point. Each energy is then a single point with a search for lower electronic states, magnetic ones included. The values in HSE06-D3(BJ), rev-vdW-DF2, RPBE and ωB97M-V are such single points on r²SCAN+rVV10's structures, and not those methods' own minima or saddles. RPBE has no dispersion term, so can put a state that dispersion binds, as it does a large adsorbed molecule, far too high.", "search": "Paths were searched with the potential PET-MAD (PET-MAD-S 1.6, learned from r²SCAN without spin), with D3(BJ) added. From 1 choice of reacting atoms it relaxed 112 poses with the bonds half made, tried to climb from 16 of them to saddles, and drove the bonds from 26 other starts, and found 22 paths, repeats included. 2 of the lowest paths were then tried in DFT. The record gives one that runs downhill from the gas if there is one, and otherwise the lowest, preferring those without side reactions. Each saddle has a negative curvature in DFT, and was followed down on both sides. A lower path, or another reaction altogether, may exist. Any barrier between the gas and the path's start wasn't searched for in DFT.", "zero_point_terms": "They are harmonic, from the vibrations of 8 atoms at and around the reacting bonds, with all the others held. Each is for r²SCAN+rVV10's own states, and needn't suit a method whose value is between others. ", "warnings": "The optimiser's points go through the program's interface for dynamics, which can warn of a trajectory's energy whenever the search jumps to an unrelated structure. A real change of electronic state at a given structure shows against its single point, and is then listed as a doubt."}, "known_errors": ["This sort of step hasn't been checked against measurements. Where 17 of our saddles' energies from the gas were set against experiments, mostly for small molecules on silicon and metals, r²SCAN+rVV10 was off by 0.38 eV on average (70% of their mean size), and too low in 16. On the same structures the error was 0.30 eV (55%) in rev-vdW-DF2, 0.28 eV (51%) in RPBE.", "In 94 random steps of this kind, a second search with two to four times the tries found a path more than 0.1 eV lower, or one with no barrier, in 6, where barriers averaged 1.0 eV. Six slower ones hadn't ended, and neither search can find a mechanism that wasn't among its routes.", "On our structures, mostly of non-metals, VASP's single points repeated 133 of r²SCAN+rVV10's barriers to 0.008 eV on average (1% of their mean size), and 159 reaction energies to 0.012 eV (1%). A finer k-mesh moved such values by under 0.01 eV on average (under 1%), and by 0.17 eV at most.", "Energies are electronic ones, extrapolated to no smearing, with no zero-point, thermal or entropy terms and no spin–orbit coupling. They hold for this slab and coverage, and the slab's size wasn't varied for this case."], "doubts": ["Some of these results are doubtful; see the notes after them."], "reacting_bonds": {"site_and_mechanism": "the Si atom enters the N–H bond", "bonds_to_form": ["Si127–N5", "Si127–H125"], "bonds_to_break": ["N5–H125"]}, "outcome": "One saddle was found on the path.", "values": [{"quantity": "barrier", "definition": "The energy of the saddle less that of the path's start.", "eV": {"r²SCAN+rVV10": 2.93, "HSE06-D3(BJ)": 3.14, "rev-vdW-DF2": 2.79, "RPBE": 2.74, "ωB97M-V": 3.23}, "agreement": "The slab's 4 methods with dispersion span 0.44 eV, or 15% of r²SCAN+rVV10's value.", "zero_point_term_to_add_eV": {"r²SCAN+rVV10": -0.16}}, {"quantity": "saddle's energy from the gas", "definition": "The energy of the saddle less that of the reactants apart. It's negative where the saddle lies below the gas's level.", "eV": {"r²SCAN+rVV10": 0.1, "HSE06-D3(BJ)": 0.17, "rev-vdW-DF2": 0.21, "RPBE": 0.74, "ωB97M-V": 0.51}, "agreement": "The slab's 4 methods with dispersion agree on the sign, and span 0.41 eV. RPBE, without dispersion, has the same sign as r²SCAN+rVV10.", "zero_point_term_to_add_eV": {"r²SCAN+rVV10": -0.04}}, {"quantity": "reverse barrier", "definition": "The energy of the saddle less that of the path's end.", "eV": {"r²SCAN+rVV10": 3.35, "HSE06-D3(BJ)": 3.42, "rev-vdW-DF2": 3.16, "RPBE": 3.15, "ωB97M-V": 3.56}, "agreement": "The slab's 4 methods with dispersion span 0.40 eV, or 12% of r²SCAN+rVV10's value.", "zero_point_term_to_add_eV": {"r²SCAN+rVV10": -0.12}}, {"quantity": "adsorption energy", "definition": "The energy of the path's start less that of the reactants apart. It's negative where the gas binds, before it reacts. Only places near the reacting sites were searched.", "eV": {"r²SCAN+rVV10": -2.83, "HSE06-D3(BJ)": -2.97, "rev-vdW-DF2": -2.59, "RPBE": -2.0, "ωB97M-V": -2.72}, "agreement": "The slab's 4 methods with dispersion agree on the sign, and span 0.38 eV, or 13% of r²SCAN+rVV10's value. RPBE, without dispersion, has the same sign as r²SCAN+rVV10.", "zero_point_term_to_add_eV": {"r²SCAN+rVV10": 0.13}}, {"quantity": "reaction energy", "definition": "The energy of the path's end less that of the reactants apart. It's negative where the step releases energy. The product is the minimum in which this path ends, and may not be the lowest.", "eV": {"r²SCAN+rVV10": -3.25, "HSE06-D3(BJ)": -3.25, "rev-vdW-DF2": -2.95, "RPBE": -2.41, "ωB97M-V": -3.04}, "agreement": "The slab's 4 methods with dispersion agree on the sign, and span 0.30 eV, or 9% of r²SCAN+rVV10's value. RPBE, without dispersion, has the same sign as r²SCAN+rVV10.", "zero_point_term_to_add_eV": {"r²SCAN+rVV10": 0.09}}], "rate_constants": {"about": "log₁₀ of rates in s⁻¹ over one saddle at one site, by harmonic transition-state theory. Each takes its method's energies, and r²SCAN+rVV10's quantum vibrations of the atoms that the zero-point terms cover, with those under 50 cm⁻¹ raised to that. The spread is that of the methods with dispersion. It isn't the whole error, since tunnelling, other paths, anharmonic motion and the other atoms' entropy are left out. None is given where a barrier is too low for the theory, or from a molecule that the method binds by under 3kT. They haven't been checked against measurements, and aren't rates of growth or etching.", "tables": [{"of": "From the gas over the saddle. It's for a free site and an ideal gas at 1 Torr, and holds while adsorbed molecules mostly desorb again. None is given where they would mostly fill the site.", "rates": [{"celsius": 900, "log10_per_second": {"r²SCAN+rVV10": null, "HSE06-D3(BJ)": null, "rev-vdW-DF2": 2.1, "RPBE": -0.1, "ωB97M-V": null}}, {"celsius": 1100, "log10_per_second": {"r²SCAN+rVV10": 2.8, "HSE06-D3(BJ)": 2.5, "rev-vdW-DF2": 2.3, "RPBE": 0.4, "ωB97M-V": 1.2}, "spread_in_decades": 1.6}]}, {"of": "From the path's start over the saddle. The molecule can desorb instead, so this doesn't rank gases by how readily they react. ", "rates": [{"celsius": 700, "log10_per_second": {"r²SCAN+rVV10": -0.6, "HSE06-D3(BJ)": -1.7, "rev-vdW-DF2": 0.1, "RPBE": 0.5, "ωB97M-V": -2.1}, "spread_in_decades": 2.2}, {"celsius": 900, "log10_per_second": {"r²SCAN+rVV10": 2.0, "HSE06-D3(BJ)": 1.0, "rev-vdW-DF2": 2.5, "RPBE": 2.8, "ωB97M-V": 0.7}, "spread_in_decades": 1.8}, {"celsius": 1100, "log10_per_second": {"r²SCAN+rVV10": 3.7, "HSE06-D3(BJ)": 3.0, "rev-vdW-DF2": 4.2, "RPBE": 4.5, "ωB97M-V": 2.6}, "spread_in_decades": 1.6}]}, {"of": "Backwards from the path's end over the saddle.", "rates": [{"celsius": 700, "log10_per_second": {"r²SCAN+rVV10": -3.2, "HSE06-D3(BJ)": -3.5, "rev-vdW-DF2": -2.2, "RPBE": -2.1, "ωB97M-V": -4.2}, "spread_in_decades": 2.0}, {"celsius": 900, "log10_per_second": {"r²SCAN+rVV10": -0.2, "HSE06-D3(BJ)": -0.5, "rev-vdW-DF2": 0.6, "RPBE": 0.6, "ωB97M-V": -1.1}, "spread_in_decades": 1.7}, {"celsius": 1100, "log10_per_second": {"r²SCAN+rVV10": 1.8, "HSE06-D3(BJ)": 1.6, "rev-vdW-DF2": 2.5, "RPBE": 2.6, "ωB97M-V": 1.1}, "spread_in_decades": 1.4}]}]}, "states": {"about": "All of these are r²SCAN+rVV10's, unless a key names another method. An atom's number is its place in the cell, and a bonded neighbour is any atom within about 1.3 times the sum of the covalent radii, which at a saddle can be a mere contact. Energies count from the surface before the step, with any arriving gas far away. An imaginary wavenumber is from DFT's curvature along a direction that the optimiser's model gave, so its size is a lower limit. Stiff vibrations are the harmonic ones above 1300 cm⁻¹, of the atoms around the reacting bonds alone. A slab's gap and edges are those of the whole thin slab at its k-points, surface states and underside included, so they aren't the material's own. Those points omit Γ, so they can overstate even the slab's gap, and serve only to compare states. Where a molecule has no bound empty level, its LUMO is a state of its box. The dipole is the whole cell's, and is positive where its positive end is on top.", "in_order": [{"state": "the surface before the step", "is": "a minimum", "lengths_Å": {"N5–H125": 1.02}, "stiff_vibrations_per_cm": [3454], "bonded_neighbours_Å": {"N5": "H125 1.02, Ga18 1.94, Ga15 1.96, Ga19 1.96", "H125": "N5 1.02"}, "bader_charges_e": {"N5": -1.47, "H125": 0.35}, "gap_eV": {"r²SCAN+rVV10": 3.11, "HSE06-D3(BJ)": 3.84}, "band_edges_from_the_vacuum_eV": {"r²SCAN+rVV10": {"highest_filled": -4.45, "lowest_empty": -1.34}, "HSE06-D3(BJ)": {"highest_filled": -4.94, "lowest_empty": -1.1}}, "dipole_e_Å": 0.14}, {"state": "the arriving gas", "is": "a molecule of SiH₂", "stiff_vibrations_per_cm": [2040, 2044], "bonded_neighbours_Å": {"Si127": "H129 1.52, H128 1.52"}, "bader_charges_e": {"Si127": 1.38}, "homo_lumo_gap_eV": {"r²SCAN+rVV10": 2.58, "HSE06-D3(BJ)": 3.01}}, {"state": "the path's start", "is": "a minimum", "energy_eV": -2.83, "lengths_Å": {"Si127–N5": 3.72, "Si127–H125": 3.28, "N5–H125": 1.02}, "stiff_vibrations_per_cm": [1896, 1900, 3439], "bonded_neighbours_Å": {"N5": "H125 1.02, Ga18 1.94, Ga15 1.94, Ga19 1.96", "H125": "N5 1.02", "Si127": "H128 1.54, H129 1.54, N1 1.90"}, "bader_charges_e": {"N5": -1.49, "H125": 0.37, "Si127": 1.46, "sum over the atoms from the gas": 0.01}, "gap_eV": {"r²SCAN+rVV10": 2.0, "HSE06-D3(BJ)": 2.68}, "dipole_e_Å": -0.59, "other_bonds_since_the_reactants": "N1–Si127 formed"}, {"state": "the saddle", "is": "a saddle", "energy_eV": 0.1, "lengths_Å": {"Si127–N5": 2.08, "Si127–H125": 1.58, "N5–H125": 1.32}, "angles_deg": {"H125–N5–Si127": 49, "N5–H125–Si127": 92}, "imaginary_wavenumber_per_cm": 1245, "stiff_vibrations_per_cm": [1896, 2117, 2164], "bonded_neighbours_Å": {"N5": "H125 1.32, Ga18 1.99, Ga19 1.99, Ga15 2.03, Si127 2.08", "H125": "N5 1.32, Si127 1.58", "Si127": "H128 1.49, H129 1.50, H125 1.58, N5 2.08"}, "bader_charges_e": {"N5": -1.59, "H125": -0.05, "Si127": 1.81, "sum over the atoms from the gas": 0.43}, "gap_eV": {"r²SCAN+rVV10": 2.78, "HSE06-D3(BJ)": 3.52}, "dipole_e_Å": -0.2}, {"state": "the path's end", "is": "a minimum", "energy_eV": -3.25, "lengths_Å": {"Si127–N5": 1.74, "Si127–H125": 1.49, "N5–H125": 2.68}, "stiff_vibrations_per_cm": [2168, 2191, 2203], "bonded_neighbours_Å": {"N5": "Si127 1.74, Ga18 1.97, Ga15 1.99, Ga19 1.99", "H125": "Si127 1.49", "Si127": "H128 1.49, H125 1.49, H129 1.49, N5 1.74"}, "bader_charges_e": {"N5": -1.94, "H125": -0.71, "Si127": 2.88, "sum over the atoms from the gas": 1.47}, "gap_eV": {"r²SCAN+rVV10": 3.13, "HSE06-D3(BJ)": 3.95}, "dipole_e_Å": -0.06}]}, "structures": {"about": "Positions in Å of the reacting groups and the atoms that hold them, with the vacuum along +z. The slab is periodic in its plane, so two bonded atoms may be printed a cell apart. The minima and saddles are r²SCAN+rVV10's.", "the path's start": "N1 1.84 0.00 16.66; N5 1.83 3.17 16.64; Ga15 0.92 1.56 16.03; Ga18 3.67 3.18 16.02; Ga19 0.95 4.83 16.07; H125 1.83 3.14 17.66; Si127 2.01 -0.01 18.55; H128 0.93 -1.06 18.85; H129 1.07 1.18 18.84", "the saddle": "N1 1.84 -0.01 16.67; N5 1.84 3.21 16.76; Ga15 0.96 1.52 16.07; Ga18 3.68 3.16 16.00; Ga19 0.93 4.84 16.05; H125 2.40 3.89 17.75; Si127 1.66 3.01 18.82; H128 1.85 1.53 18.91; H129 0.17 3.20 18.92", "the path's end": "N1 1.83 0.00 16.68; N5 1.84 3.18 16.73; Ga15 0.95 1.53 16.05; Ga18 3.67 3.18 16.01; Ga19 0.95 4.83 16.05; H125 2.71 4.27 19.02; Si127 1.86 3.18 18.47; H128 2.36 1.89 19.02; H129 0.48 3.38 19.01"}, "notes_on_the_results": {"doubts": ["The single point of the arriving gas has a force of 0.24 eV/Å, where the run that made its structure had 0.01."]}, "run_times": ["relaxations with the learned potential PET-MAD and D3(BJ) (126 atoms): 21 s on 8 vCPUs (Intel Xeon).", "search for the step's paths with the learned potential PET-MAD and D3(BJ) (129 atoms): 6,025 s on 16 vCPUs (AMD EPYC).", "r²SCAN+rVV10 relaxation in our DFT code, with the learned potential PET-MAD choosing the steps, 3 runs (126 to 129 atoms): 48 to 264 s each on 16 vCPUs (AMD EPYC, Intel Xeon).", "r²SCAN+rVV10 single point in our DFT code, with a search for lower electronic states, 6 runs (126 to 129 atoms): 144 to 245 s each on 16 vCPUs (AMD EPYC, AMD EPYC 9755, Intel Xeon).", "r²SCAN+rVV10 relaxation of a molecule in our DFT code, with the learned potential PET-MAD choosing the steps (3 atoms): 16 s on 8 vCPUs (AMD EPYC).", "r²SCAN+rVV10 single point of a molecule in our DFT code, with a search for lower electronic states (3 atoms): 55 s on 8 vCPUs (AMD EPYC).", "r²SCAN+rVV10 search for saddles and their ends in our DFT code, with the learned potential PET-MAD choosing the steps (129 atoms): 1,791 s on 16 vCPUs (Intel Xeon).", "rev-vdW-DF2 single point of a molecule in our DFT code, with a search for lower electronic states (3 atoms): 14 s on 8 vCPUs (AMD EPYC).", "RPBE single point of a molecule in our DFT code, with a search for lower electronic states (3 atoms): 8 s on 8 vCPUs (AMD EPYC).", "HSE06-D3(BJ) single point of a molecule in our DFT code, with a search for lower electronic states (3 atoms): 20 s on 8 vCPUs (AMD EPYC).", "ωB97M-V single point of a molecule in our DFT code, with a search for lower electronic states (3 atoms): 45 s on 8 vCPUs (AMD EPYC).", "rev-vdW-DF2 single point in our DFT code, with a search for lower electronic states (126 atoms): 146 s on 16 vCPUs (AMD EPYC).", "RPBE single point in our DFT code, with a search for lower electronic states (126 atoms): 114 s on 16 vCPUs (AMD EPYC 9755).", "HSE06-D3(BJ) single point in our DFT code, with a search for lower electronic states (126 atoms): 1,635 s on 16 vCPUs (AMD EPYC 9755).", "ωB97M-V single point in our DFT code, with a search for lower electronic states (126 atoms): 2,800 s on 16 vCPUs (Intel Xeon).", "rev-vdW-DF2 single points on 3 structures in our DFT code, with a search for lower electronic states (129 atoms): 311 s on 16 vCPUs (Intel Xeon).", "RPBE single points on 3 structures in our DFT code, with a search for lower electronic states (129 atoms): 659 s on 16 vCPUs (Intel Xeon).", "HSE06-D3(BJ) single points on 3 structures in our DFT code, with a search for lower electronic states (129 atoms): 80 s on one H100.", "ωB97M-V single points on 3 structures in our DFT code, with a search for lower electronic states (129 atoms): 182 s on one H100.", "r²SCAN+rVV10 force constants by finite differences in our DFT code, 4 runs (126 to 129 atoms): 700 to 1,791 s each on 16 vCPUs (AMD EPYC 9755, Intel Xeon).", "r²SCAN+rVV10 force constants by finite differences in our DFT code (3 atoms): 43 s on 8 vCPUs (AMD EPYC)."]}